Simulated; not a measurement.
{"series": "Wet etching by H₃PO₄, with 6 further water molecules: SiF₃ bound to another Si through O", "what_changes": "the group that leaves", "about": "These values are gathered from the members' own records, and the series may have further members that aren't given here. A pair of members is compared in the methods that have both. The methods disagree on it if two put it in opposite orders, each by more than any stated margin, and it's otherwise too close to tell if one is within that margin. Signs are counted likewise. A percentage is null where the mean size is within the margin. Agreement between methods doesn't show that they're right.", "quantities": [{"quantity": "the free-energy barrier at 25 °C, in kJ/mol, as the largest rise from the separate reactants, their complex or an intermediate", "methods_and_checks": ["Each cluster is a free molecule, whose name gives the bond that breaks after a dash, or as atoms 1 and 2 of its SMILES, and one step's rate isn't a film's etch rate. The functionals' values are def2-TZVPD single points by PySCF 2.15.1, in SMD water unless another continuum is named, on B3LYP-D4's structures, which a learned potential proposed, and with B3LYP-D4's vibrations. Any CCSD(T) is Psi4 1.11's DLPNO, with MP2's correction to the basis limit and ωB97M-V's solvation. The separate reactants are the cluster alone, and the etchant with its waters, each at 1 mol/L but for water, which is pure. Every method's barrier is along the path whose top is the lowest found by ωB97M-V, though it may start from a minimum beside that path, and every method's highest free energy is on that same path, which needn't be the lowest by the other methods. These calculations missed their check against measurements. ωB97M-V's barriers are 13 kJ/mol (17%) off on average for molecules in water, and order 49 of 53 clearly different pairs rightly, but its differences are about as far off as the measured ones are large. Against films' etch rates it's 27 kJ/mol (30%) off for Si, Ge and their compounds, and 44 (54%) too low for metals' oxides. It orders only 24 of 35 clear pairs of films rightly, and wrongly makes nitride faster than silica in dilute HF, and Ge slower than Si in H₂O₂."], "members": [{"member": "SiF₃–OSiH₃", "note": "Associative.", "ωB97M-V": 42.6, "PBE0-D3(BJ)": 48.0, "r²SCAN-D4": 39.2, "LC-ωPBE-D3(BJ)": 46.9, "ωB97M-V in C-PCM": 58.5}, {"member": "SiF₃–OSi(OH)₃", "note": "Associative. Its record lists a doubt.", "ωB97M-V": 38.3, "PBE0-D3(BJ)": 42.7, "r²SCAN-D4": 33.5, "LC-ωPBE-D3(BJ)": 39.5, "ωB97M-V in C-PCM": 53.9}], "agreement": {"margin": 4.0, "all methods": {"on_each_member's_sign": {"agree": 2, "disagree": 0}, "on_each_pair's_order": {"agree": 1, "disagree": 0}}, "PBE0-D3(BJ) against ωB97M-V": {"on_each_member's_sign": {"agree": 2, "disagree": 0}, "on_each_pair's_order": {"agree": 1, "disagree": 0}, "mean_difference": 4.9, "mean_absolute_difference_as_percent_of_the_mean_size": 12.1, "mean_absolute_difference_in_changes_between_members_as_percent_of_their_mean_size": 23.3}, "r²SCAN-D4 against ωB97M-V": {"on_each_member's_sign": {"agree": 2, "disagree": 0}, "on_each_pair's_order": {"agree": 1, "disagree": 0}, "mean_difference": -4.1, "mean_absolute_difference_as_percent_of_the_mean_size": 10.1, "mean_absolute_difference_in_changes_between_members_as_percent_of_their_mean_size": 32.6}, "LC-ωPBE-D3(BJ) against ωB97M-V": {"on_each_member's_sign": {"agree": 2, "disagree": 0}, "on_each_pair's_order": {"agree": 1, "disagree": 0}, "mean_difference": 2.75, "mean_absolute_difference_as_percent_of_the_mean_size": 6.8, "mean_absolute_difference_in_changes_between_members_as_percent_of_their_mean_size": 72.1}, "ωB97M-V in C-PCM against ωB97M-V": {"on_each_member's_sign": {"agree": 2, "disagree": 0}, "on_each_pair's_order": {"agree": 1, "disagree": 0}, "mean_difference": 15.8, "mean_absolute_difference_as_percent_of_the_mean_size": 38.9, "mean_absolute_difference_in_changes_between_members_as_percent_of_their_mean_size": 7.0}}}, {"quantity": "the path's highest free energy above the separate reactants at 25 °C, in kJ/mol", "methods_and_checks": ["Each cluster is a free molecule, whose name gives the bond that breaks after a dash, or as atoms 1 and 2 of its SMILES, and one step's rate isn't a film's etch rate. The functionals' values are def2-TZVPD single points by PySCF 2.15.1, in SMD water unless another continuum is named, on B3LYP-D4's structures, which a learned potential proposed, and with B3LYP-D4's vibrations. Any CCSD(T) is Psi4 1.11's DLPNO, with MP2's correction to the basis limit and ωB97M-V's solvation. The separate reactants are the cluster alone, and the etchant with its waters, each at 1 mol/L but for water, which is pure. Every method's barrier is along the path whose top is the lowest found by ωB97M-V, though it may start from a minimum beside that path, and every method's highest free energy is on that same path, which needn't be the lowest by the other methods. These calculations missed their check against measurements. ωB97M-V's barriers are 13 kJ/mol (17%) off on average for molecules in water, and order 49 of 53 clearly different pairs rightly, but its differences are about as far off as the measured ones are large. Against films' etch rates it's 27 kJ/mol (30%) off for Si, Ge and their compounds, and 44 (54%) too low for metals' oxides. It orders only 24 of 35 clear pairs of films rightly, and wrongly makes nitride faster than silica in dilute HF, and Ge slower than Si in H₂O₂."], "members": [{"member": "SiF₃–OSiH₃", "ωB97M-V": 42.2, "PBE0-D3(BJ)": 48.0, "r²SCAN-D4": 37.8, "LC-ωPBE-D3(BJ)": 46.9, "ωB97M-V in C-PCM": 58.5}, {"member": "SiF₃–OSi(OH)₃", "ωB97M-V": 38.3, "PBE0-D3(BJ)": 42.7, "r²SCAN-D4": 33.5, "LC-ωPBE-D3(BJ)": 39.5, "ωB97M-V in C-PCM": 53.9}], "agreement": {"margin": 4.0, "all methods": {"on_each_member's_sign": {"agree": 2, "disagree": 0}, "on_each_pair's_order": {"agree": 0, "disagree": 0, "too_close_to_tell": 1}}, "PBE0-D3(BJ) against ωB97M-V": {"on_each_member's_sign": {"agree": 2, "disagree": 0}, "on_each_pair's_order": {"agree": 0, "disagree": 0, "too_close_to_tell": 1}, "mean_difference": 5.1, "mean_absolute_difference_as_percent_of_the_mean_size": 12.7, "mean_absolute_difference_in_changes_between_members_as_percent_of_their_mean_size": null}, "r²SCAN-D4 against ωB97M-V": {"on_each_member's_sign": {"agree": 2, "disagree": 0}, "on_each_pair's_order": {"agree": 0, "disagree": 0, "too_close_to_tell": 1}, "mean_difference": -4.6, "mean_absolute_difference_as_percent_of_the_mean_size": 11.4, "mean_absolute_difference_in_changes_between_members_as_percent_of_their_mean_size": null}, "LC-ωPBE-D3(BJ) against ωB97M-V": {"on_each_member's_sign": {"agree": 2, "disagree": 0}, "on_each_pair's_order": {"agree": 0, "disagree": 0, "too_close_to_tell": 1}, "mean_difference": 2.95, "mean_absolute_difference_as_percent_of_the_mean_size": 7.3, "mean_absolute_difference_in_changes_between_members_as_percent_of_their_mean_size": null}, "ωB97M-V in C-PCM against ωB97M-V": {"on_each_member's_sign": {"agree": 2, "disagree": 0}, "on_each_pair's_order": {"agree": 0, "disagree": 0, "too_close_to_tell": 1}, "mean_difference": 15.9, "mean_absolute_difference_as_percent_of_the_mean_size": 39.6, "mean_absolute_difference_in_changes_between_members_as_percent_of_their_mean_size": null}}}, {"quantity": "the free energy of the whole reaction with the neutral reagent, between separate molecules with no explicit water at 25 °C, in kJ/mol", "methods_and_checks": ["Each cluster is a free molecule, whose name gives the bond that breaks after a dash, or as atoms 1 and 2 of its SMILES, and one step's rate isn't a film's etch rate. The functionals' values are def2-TZVPD single points by PySCF 2.15.1, in SMD water unless another continuum is named, on B3LYP-D4's structures, which a learned potential proposed, and with B3LYP-D4's vibrations. Any CCSD(T) is Psi4 1.11's DLPNO, with MP2's correction to the basis limit and ωB97M-V's solvation. The separate reactants are the cluster alone, and the etchant with its waters, each at 1 mol/L but for water, which is pure.", "Against eight measured equilibria, ωB97M-V's net reactions are 28 kJ/mol (109%) too favourable for the four in which HF replaces a borate's OH, and 6 (47%) off on average for the rest."], "members": [{"member": "SiF₃–OSiH₃", "ωB97M-V": 25.9, "PBE0-D3(BJ)": 25.7, "r²SCAN-D4": 24.9, "LC-ωPBE-D3(BJ)": 26.6, "CCSD(T)": 26.6, "ωB97M-V in C-PCM": 27.4}, {"member": "SiF₃–OSi(OH)₃", "ωB97M-V": 23.7, "PBE0-D3(BJ)": 23.8, "r²SCAN-D4": 23.9, "LC-ωPBE-D3(BJ)": 24.0, "CCSD(T)": 24.0, "ωB97M-V in C-PCM": 25.8}], "agreement": {"margin": 4.0, "all methods": {"on_each_member's_sign": {"agree": 2, "disagree": 0}, "on_each_pair's_order": {"agree": 0, "disagree": 0, "too_close_to_tell": 1}}, "PBE0-D3(BJ) against ωB97M-V": {"on_each_member's_sign": {"agree": 2, "disagree": 0}, "on_each_pair's_order": {"agree": 0, "disagree": 0, "too_close_to_tell": 1}, "mean_difference": -0.05, "mean_absolute_difference_as_percent_of_the_mean_size": 0.6, "mean_absolute_difference_in_changes_between_members_as_percent_of_their_mean_size": null}, "r²SCAN-D4 against ωB97M-V": {"on_each_member's_sign": {"agree": 2, "disagree": 0}, "on_each_pair's_order": {"agree": 0, "disagree": 0, "too_close_to_tell": 1}, "mean_difference": -0.4, "mean_absolute_difference_as_percent_of_the_mean_size": 2.4, "mean_absolute_difference_in_changes_between_members_as_percent_of_their_mean_size": null}, "LC-ωPBE-D3(BJ) against ωB97M-V": {"on_each_member's_sign": {"agree": 2, "disagree": 0}, "on_each_pair's_order": {"agree": 0, "disagree": 0, "too_close_to_tell": 1}, "mean_difference": 0.5, "mean_absolute_difference_as_percent_of_the_mean_size": 2.0, "mean_absolute_difference_in_changes_between_members_as_percent_of_their_mean_size": null}, "CCSD(T) against ωB97M-V": {"on_each_member's_sign": {"agree": 2, "disagree": 0}, "on_each_pair's_order": {"agree": 0, "disagree": 0, "too_close_to_tell": 1}, "mean_difference": 0.5, "mean_absolute_difference_as_percent_of_the_mean_size": 2.0, "mean_absolute_difference_in_changes_between_members_as_percent_of_their_mean_size": null}, "ωB97M-V in C-PCM against ωB97M-V": {"on_each_member's_sign": {"agree": 2, "disagree": 0}, "on_each_pair's_order": {"agree": 0, "disagree": 0, "too_close_to_tell": 1}, "mean_difference": 1.8, "mean_absolute_difference_as_percent_of_the_mean_size": 7.3, "mean_absolute_difference_in_changes_between_members_as_percent_of_their_mean_size": null}}}]}